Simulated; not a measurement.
{"formula": "CaPa2MoO8", "space_group": "Cmmm", "property": "Bader charges", "method": {"name": "r²SCAN, with Bader's analysis of the density", "program": "our DFT code", "known_error": "In our tests on over 100 crystals, our DFT code's and VASP's mean charges of an element differed by 0.01 e in the median, and by about 0.3 e at most, in perchlorates, where our DFT code's match a calculation with all the electrons."}, "notes": ["Sites are numbered by element in the order of the structure's list, and are given only where an element's atoms differ by 0.05 e or more.", "A Bader charge is not an oxidation state: in a salt it's usually smaller, and in an alloy it also counts how the atoms share the space.", "Our own script averages the atoms' charges, and gives any maximum of the density on a bond between two like atoms of a non-metal or metalloid to those atoms.", "The values leave out spin–orbit coupling.", "The remaining notes are on the crystal's structure and ground state.", "Few compounds of Pa have been made, so a missing competing phase is likelier than usual.", "r²SCAN can choose the wrong magnetic order, or give one to a crystal that really has none."], "caution": "The crystal's structure or ground state is in some doubt; see the notes after the results.", "values": {"mean_charges_e": {"Ca": 1.62, "Pa": 2.96, "Mo": 2.37, "O": -1.24}, "charges_of_unlike_sites_e": {"O1": -1.27, "O2": -1.21, "O3": -1.24}, "mean_basin_volumes_Å3": {"Ca": 12.0, "Pa": 16.1, "Mo": 10.9, "O": 14.5}}, "structure": {"cell": {"a": 6.952, "b": 7.021, "c": 7.019}, "sites": [["Ca", "2a", 0, 0, 0], ["Pa", "4l", 0, 0.5, 0.2534], ["Mo", "2d", 0, 0, 0.5], ["O", "4i", 0, 0.3198, 0], ["O", "4j", 0, 0.3023, 0.5], ["O", "8o", 0.1923, 0, 0.285]], "relaxed_in": "r²SCAN", "starting_structure": "a calculated one from the Alexandria database"}, "ground_state": {"method": "r²SCAN", "program": "our DFT code", "energy_above_hull_meV_per_atom": 175, "magnetic_order": "ferromagnetic", "kind_of_order_is_decided_in_this_method": false}, "notes_on_the_results": {"notes": ["The remaining notes are on the crystal's structure and ground state.", "The magnetic order is undecided, since the lowest states are too close to rank with confidence.", "The gap depends on the order: in r²SCAN and on the same k-points, another state, with opposed spins and no net moment, has a gap that is 0.29 eV wider.", "Without a U, the gap in r²SCAN of a compound with moments on an open d shell can be several times too narrow."]}, "run_times": {"this_property": ["Our DFT code, r²SCAN single point with Bader charges (12 atoms, 256 k-points, spin-polarised): 23 s on 16 vCPUs (AMD EPYC)."]}}